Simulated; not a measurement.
{"formula": "IrZn4", "space_group": "C2/c", "property": "optical response and colour of a metal", "method": {"name": "r²SCAN", "program": "dft", "known_error": "In our tests on 21 metals, its reflectance near 633 nm missed the measured one by 4 percentage points in the median, but by 19 to 28 in copper, TiN and AuAl₂, and in an earlier test by 38 in VN."}, "notes": ["The spectrum is that of independent particles, without local fields or spin–orbit coupling. The free electrons' damping isn't calculated, but taken as 0.1 eV. The transitions between bands are smeared by 0.1 eV, and their lifetimes, which would smooth peaks and dips, are left out.", "A reflectance is a flat surface's at normal incidence, and the colour is that of its mirror reflection in daylight. They and ε are means over polarisations. The film is free-standing and has that mean ε, and the sunlight is AM1.5G. The sphere is far smaller than the wavelength, and a value for a range is a mean over photon energy.", "The lowest plasmon is taken as the first energy at which ε₁ rises through zero with an ε₂ under 2, or under 5 if that zero is sharp. The strongest peak of energy loss can lie far higher. Over 8 eV ε₁ often grazes zero, so the plasmon can be many eV wide, and another zero could have counted. Its energy hasn't been tested against measurement."], "caution": "The crystal's structure or ground state is in some doubt; see the notes after the results.", "structure": {"cell": {"a": 9.136, "b": 4.717, "c": 6.839, "beta": 110.96}, "sites": [["Ir", "4e", 0, 0.1678, 0.25], ["Zn", "8f", 0.0883, 0.3291, 0.945], ["Zn", "8f", 0.2064, 0.1431, 0.6481]], "relaxed_in": "r²SCAN", "starting_structure": "a guess, made by putting other elements into another crystal's structure, and relaxing or resizing it with learned potentials"}, "values": {"unscreened_plasma_energy_of_free_electrons_eV": 3.87, "least_unscreened_plasma_energy_over_polarisations_eV": 3.43, "polarisation_of_plasmon_and_onset": "in the direction in which the crystal conducts best", "lowest_plasmon_eV": 15.83, "interband_onset_eV": null, "reflectance_percent": {"450 nm": 48, "550 nm": 52, "633 nm": 53, "650 nm": 54}, "permittivity_at_633_nm": {"ε1": 0.45, "ε2": 20}, "interband_ε2": {"0.5 eV": 42, "0.75 eV": 34, "1 eV": 32, "1.25 eV": 33, "1.5 eV": 30, "2 eV": 19, "3 eV": 14, "5 eV": 9.3}, "colour_CIELAB": {"L*": 77, "a*": -1, "b*": 4, "C*": 4}, "sunlight_absorbed_by_an_opaque_piece_percent": 44, "daylight_through_a_10_nm_film_percent": 24, "width_of_hyperbolic_range_eV": 0.0, "absorption_of_a_small_sphere_in_water_um2_per_um3": {"400 to 700 nm": 15, "700 to 1350 nm": 4.6}, "mean_interband_ε2_from_800_to_2500_nm": 34}, "ground_state": {"method": "r²SCAN", "program": "dft", "energy_above_hull_meV_per_atom": 0, "magnetic_order": "none"}, "notes_on_the_results": {"notes": ["The free electrons' plasma energy is 3.87 eV (4.3 at 18° from c, 3.8 along b and 3.4 at 38° from a). The plasmon is given for light polarised in the direction in which the crystal conducts best. That polarisation's ε₁ first rises through zero at 2.88 eV, but with an ε₂ of 12 that is too damped to count as a plasmon. The lowest zero that is sharp, or has little loss, is the plasmon at 15.83 eV.", "For light polarised in the direction in which the crystal conducts best, the ε₂ of the transitions between bands is already over 1 at 0.3 eV, the lowest energy that is looked at, so no onset is given. A clear window, in which it stays under 1 just above the plasmon, is looked for only where the plasmon lies under 5 eV.", "At 633 nm, by axis, ε is −2.6 + 21i at 16° from c, −1.3 + 19i along b and 5.3 + 19i at 37° from a. Depending on the polarisation, the reflectance runs from 49 to 56%, a contrast of 7 points.", "The absorption of a small sphere of it in water has no strong, clear peak between 0.5 and 5 eV, but rises to 57 μm² per μm³ by 5 eV. The sphere's plasmon needs ε₁ near −3.5 and a small ε₂.", "From 0.64 eV to 2.97 eV, ε₁ is negative for one polarisation and positive for another, and that is the widest of several such stretches. But to count as hyperbolic it has to be larger in size than ε₂ in both, and no such range is 0.05 eV wide. Within that stretch it comes nearest at 0.74 eV, where ε is −17 + 44i at 33° from a and 9.8 + 25i at 54° from c.", "The remaining notes are on the crystal's structure and ground state.", "Learned potentials relaxed some other structures of this formula and put them higher, and DFT didn't calculate them, so one may still be lower."]}, "run_times": {"this_property": ["r²SCAN single point with independent-particle optics (10 atoms, 450 k-points, 120 bands, k·p interpolation between the k-points): 62 s on 16 vCPUs (AMD EPYC)."]}}